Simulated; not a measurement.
{"formula": "TiIrP", "space_group": "P2_1/m", "property": "optical response and colour of a metal", "method": {"name": "r²SCAN", "program": "dft", "known_error": "In our tests on 21 metals, its reflectance near 633 nm missed the measured one by 4 percentage points in the median, but by 19 to 28 in copper, TiN and AuAl₂, and in an earlier test by 38 in VN."}, "notes": ["The spectrum is that of independent particles, without local fields or spin–orbit coupling. The free electrons' damping isn't calculated, but taken as 0.1 eV. The transitions between bands are smeared by 0.1 eV, and their lifetimes, which would smooth peaks and dips, are left out.", "A reflectance is a flat surface's at normal incidence, and the colour is that of its mirror reflection in daylight. They and ε are means over polarisations. The film is free-standing and has that mean ε, and the sunlight is AM1.5G. The sphere is far smaller than the wavelength, and a value for a range is a mean over photon energy.", "The lowest plasmon is taken as the first energy at which ε₁ rises through zero with an ε₂ under 2, or under 5 if that zero is sharp. The strongest peak of energy loss can lie far higher. Over 8 eV ε₁ often grazes zero, so the plasmon can be many eV wide, and another zero could have counted. Its energy hasn't been tested against measurement."], "caution": "The crystal's structure or ground state is in some doubt; see the notes after the results.", "structure": {"cell": {"a": 6.269, "b": 3.729, "c": 10.712, "beta": 90.47}, "sites": [["Ti", "2e", 0.0244, 0.25, 0.2128], ["Ti", "2e", 0.5318, 0.25, 0.1159], ["Ti", "2e", 0.6498, 0.25, 0.4217], ["Ir", "2e", 0.0253, 0.25, 0.5932], ["Ir", "2e", 0.1493, 0.25, 0.9587], ["Ir", "2e", 0.6331, 0.25, 0.7083], ["P", "2e", 0.2487, 0.25, 0.4178], ["P", "2e", 0.2701, 0.25, 0.7528], ["P", "2e", 0.7538, 0.25, 0.916]], "relaxed_in": "r²SCAN", "starting_structure": "a calculated one from the Alexandria database"}, "values": {"unscreened_plasma_energy_of_free_electrons_eV": 1.91, "least_unscreened_plasma_energy_over_polarisations_eV": 1.23, "polarisation_of_plasmon_and_onset": "in the direction in which the crystal conducts best", "lowest_plasmon_eV": 22.95, "interband_onset_eV": null, "reflectance_percent": {"450 nm": 50, "550 nm": 53, "633 nm": 54, "650 nm": 54}, "permittivity_at_633_nm": {"ε1": 8.9, "ε2": 26}, "interband_ε2": {"0.5 eV": 42, "0.75 eV": 25, "1 eV": 24, "1.25 eV": 27, "1.5 eV": 31, "2 eV": 26, "3 eV": 17, "5 eV": 9.8}, "colour_CIELAB": {"L*": 78, "a*": 0, "b*": 3, "C*": 3}, "sunlight_absorbed_by_an_opaque_piece_percent": 46, "daylight_through_a_10_nm_film_percent": 18, "width_of_hyperbolic_range_eV": 0.0, "absorption_of_a_small_sphere_in_water_um2_per_um3": {"400 to 700 nm": 11, "700 to 1350 nm": 3.2}, "mean_interband_ε2_from_800_to_2500_nm": 28}, "ground_state": {"method": "r²SCAN", "program": "dft", "energy_above_hull_meV_per_atom": 23, "magnetic_order": "none"}, "notes_on_the_results": {"notes": ["The free electrons' plasma energy is 1.91 eV (2.6 along b, 1.7 at 7° from c and 1.2 nearly perpendicular to the bc plane). The plasmon is given for light polarised in the direction in which the crystal conducts best. That polarisation's ε₁ first rises through zero at 0.57 eV, but with an ε₂ of 35 that is too damped to count as a plasmon. The lowest zero that is sharp, or has little loss, is the plasmon at 22.95 eV.", "Up to 8 eV, the mean ε₂ of the transitions between bands has a local peak of 31 at 1.5 eV. For light polarised in the direction in which the crystal conducts best, the ε₂ of the transitions between bands is already over 1 at 0.3 eV, the lowest energy that is looked at, so no onset is given. A clear window, in which it stays under 1 just above the plasmon, is looked for only where the plasmon lies under 5 eV.", "At 633 nm, depending on the polarisation, the reflectance runs from 52 to 57%, a contrast of 5 points.", "The absorption of a small sphere of it in water has no strong, clear peak between 0.5 and 5 eV, but rises to 50 μm² per μm³ by 5 eV. The sphere's plasmon needs ε₁ near −3.5 and a small ε₂.", "From 3.59 eV to 5.64 eV, ε₁ is negative for one polarisation and positive for another, and that is the widest of several such stretches. But to count as hyperbolic it has to be larger in size than ε₂ in both, and no such range is 0.05 eV wide. Within that stretch it comes nearest at 4.08 eV, where ε is −1.1 + 14i at 27° from c and 3.6 + 15i along b.", "The remaining notes are on the crystal's structure and ground state.", "The crystal lies 23 meV per atom above another structure of this formula, one built by analogy with a form of TiCoP, in space group Pnma."]}, "run_times": {"this_property": ["r²SCAN single point with independent-particle optics (18 atoms, 240 k-points, 120-point k-mesh for the optics, 242 bands, k·p interpolation between the k-points): 31 s on 16 vCPUs (AMD EPYC)."]}}